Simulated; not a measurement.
{"formula": "KHgF2", "space_group": "Pm", "property": "electric field gradients and quadrupole couplings", "method": {"name": "r²SCAN", "program": "dft", "known_error": "These runs use's own PAW data, which differ from the ground state's."}, "notes": ["The gradients are for atoms at rest. Vzz is the tensor's principal value of largest size. A coupling is the size of eQVzz/h, for the isotope's tabulated quadrupole moment Q (Stone, IAEA, INDC(NDS)-0833, 2021). A site's number counts its element's sites in the structure's order.", "Spin–orbit coupling is left out, which can move the gradients at and beside Hg. In our tests it moved some heavy elements' by next to nothing, and Bi's in Bi₂Se₃ by over half.", "The remaining notes are on the crystal's structure and ground state.", "The gap of a halide in r²SCAN is typically 25 to 35% too narrow, by our tests."], "values": {"sites": {"K1": {"Vzz_1e21_V_per_m2": 2.42, "asymmetry": 0.17, "isotope": "39K", "quadrupole_coupling_size_MHz": 3.53, "highest_NQR_line_MHz": 1.77}, "K2": {"Vzz_1e21_V_per_m2": -3.57, "asymmetry": 0.48, "isotope": "39K", "quadrupole_coupling_size_MHz": 5.21, "highest_NQR_line_MHz": 2.7}, "Hg1": {"Vzz_1e21_V_per_m2": -46.1, "asymmetry": 0.05, "Vzz_axis": "at 16° to its shortest bond (to F)", "isotope": "201Hg", "quadrupole_coupling_size_MHz": 431, "highest_NQR_line_MHz": 216}, "Hg2": {"Vzz_1e21_V_per_m2": -46.3, "asymmetry": 0.03, "Vzz_axis": "towards a neighbouring F", "isotope": "201Hg", "quadrupole_coupling_size_MHz": 433, "highest_NQR_line_MHz": 217}, "F1": {"Vzz_1e21_V_per_m2": 11.3, "asymmetry": 0.07}, "F2": {"Vzz_1e21_V_per_m2": 10.9, "asymmetry": 0.03}, "F3": {"Vzz_1e21_V_per_m2": -3.69, "asymmetry": 0.41}, "F4": {"Vzz_1e21_V_per_m2": -2.55, "asymmetry": 0.2}}}, "structure": {"cell": {"a": 6.757, "b": 3.667, "c": 7.584, "beta": 102.83}, "sites": [["K", "1a", 0, 0, 0], ["K", "1b", 0.4332, 0.5, 0.8454], ["Hg", "1a", -0.0016, 0, 0.5268], ["Hg", "1a", 0.6656, 0, 0.2917], ["F", "1a", 0.3194, 0, 0.6113], ["F", "1a", 0.3893, 0, 0.0954], ["F", "1b", 0.03, 0.5, 0.7593], ["F", "1b", 0.7673, 0.5, 0.0871]], "relaxed_in": "r²SCAN", "starting_structure": "a calculated one from the Alexandria database"}, "ground_state": {"method": "r²SCAN", "program": "dft", "energy_above_hull_meV_per_atom": 63, "magnetic_order": "none"}, "notes_on_the_results": {"notes": ["We haven't compared a gradient at Hg1 and Hg2 with measurement, so the known error doesn't cover it."]}, "run_times": {"this_property": ["r²SCAN single point with electric field gradients (8 atoms, 210 k-points): 32 s on 4 vCPUs (Intel Xeon)."]}}